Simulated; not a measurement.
{"material": "amorphous Si₄₁B₂₉Ca₁₆Y₁₄ oxide", "nominal_atomic_percent": {"B": 11.05, "Ca": 6.1, "O": 61.9, "Si": 15.62, "Y": 5.33}, "how_its_cells_were_made": "The learned potential PET-MAD-S 1.6 cooled 6 melts of about 98 atoms (starting temperature 3900 to 4500 K) at 110 to 120 K/ps, with its pressure corrected to DFT's, to 45% of their starting temperature, and then to 300 K in a few ps. VASP, in r²SCAN+rVV10 without spin, then relaxed each glass's atoms and volume at 0 K. Springs kept the hot anions from pairing. So fast a quench leaves more disorder than a real glass has, and the composition may really crystallise or unmix.", "cell": "Number 2 of 6. One cell's values scatter about the glass's.", "atoms_in_the_cell": {"B": 11, "Ca": 6, "O": 60, "Si": 15, "Y": 5}, "structure": {"method": "A learned potential's quench, last relaxed in r²SCAN+rVV10 by our DFT code.", "cubic_cell_side_angstrom": 10.757, "positions_angstrom": {"B": [[2.16, 4.14, 9.97], [0.74, 7.23, 0.62], [4.49, 7.6, 0.08], [8.06, 2.28, 5.18], [1.91, 8.05, 5.52], [7.06, 4.83, 9.32], [0.25, 2.11, 7.25], [10.58, 4.31, 3.5], [5.73, 5.51, 0.85], [4.44, 10.56, 7.25], [3.28, 6.94, 6.25]], "Ca": [[9.66, 9.21, 0.49], [1.73, 1.56, 1.55], [10.09, 5.07, 9.54], [1.84, 4.63, 6.96], [2.09, 0.29, 8.64], [5.58, 2.73, 2.64]], "O": [[6.08, 9.63, 5.54], [3.63, 5.84, 5.45], [0.15, 5.09, 2.44], [1.01, 8.49, 1.23], [8.23, 8.79, 4.36], [6.21, 5.17, 10.41], [1.17, 8.76, 4.68], [8.03, 3.69, 9.77], [0.54, 0.92, 10.37], [5.81, 9.14, 3.09], [5.43, 10.33, 0.74], [9.95, 10.02, 9.03], [6.5, 7.44, 7.45], [6.13, 1.99, 10.56], [5.01, 3.97, 4.42], [1.47, 4.89, 9.11], [8.02, 5.93, 8.99], [9.88, 4.8, 4.56], [3.17, 7.94, 2.91], [10.24, 4.64, 7.21], [5.86, 4.85, 2.0], [3.31, 8.28, 5.6], [8.57, 1.09, 10.17], [10.37, 7.07, 10.7], [4.23, 3.35, 6.68], [2.33, 3.13, 5.05], [9.95, 1.76, 8.09], [8.22, 2.59, 1.42], [8.07, 3.4, 5.96], [6.99, 0.63, 2.49], [4.04, 6.83, 7.49], [1.35, 0.73, 4.19], [9.67, 0.41, 2.49], [6.05, 7.04, 4.63], [1.74, 6.99, 6.39], [1.74, 6.31, 0.83], [9.16, 7.9, 7.72], [4.68, 9.4, 7.95], [7.76, 10.09, 7.58], [6.29, 4.42, 8.18], [10.68, 2.22, 5.89], [4.02, 1.79, 1.38], [0.32, 3.0, 3.44], [1.45, 3.77, 0.46], [10.2, 10.06, 6.45], [7.67, 1.06, 5.64], [7.71, 9.08, 1.22], [3.44, 8.44, 0.28], [5.54, 0.73, 7.22], [3.41, 3.72, 9.78], [8.11, 5.88, 6.31], [2.82, 4.64, 2.6], [2.62, 10.3, 2.11], [4.87, 6.66, 1.01], [3.99, 0.87, 9.62], [1.49, 2.24, 7.68], [8.35, 2.38, 3.86], [3.28, 0.08, 6.69], [5.24, 7.64, 9.71], [4.3, 1.49, 4.42]], "Si": [[3.98, 2.9, 5.13], [7.72, 2.39, 10.64], [6.65, 8.53, 4.41], [1.03, 2.21, 4.69], [4.78, 0.97, 0.25], [2.61, 8.76, 1.67], [8.43, 1.41, 2.55], [9.19, 4.63, 6.03], [6.54, 9.9, 1.84], [6.8, 10.75, 6.47], [1.6, 4.92, 1.65], [7.98, 6.81, 7.65], [5.08, 7.88, 8.16], [10.0, 0.88, 9.45], [9.28, 9.52, 7.6]], "Y": [[5.68, 5.27, 6.19], [4.86, 2.78, 8.63], [10.14, 9.87, 4.34], [3.26, 10.2, 4.3], [4.33, 6.08, 3.26]]}}, "density": {"method": "The volume that VASP's r²SCAN+rVV10 gave after the learned potential's quench.", "known_error": "It was 4% from the measured density (root mean square) in 45 oxide glasses and dense films.", "g_per_cm3": 2.92}, "thermal_conductivity": {"method": "Calculated by the harmonic theory of Allen and Feldman, in r²SCAN+rVV10 without spin, by our plane-wave PAW DFT code. That relaxed the cell's atoms again at its volume, to 0.003 eV/Å, and found its force constants by perturbation theory, at 500 eV and Γ. They were interpolated to 4×4×4 wavevectors, with the long-ranged forces of the Born charges. A mode's diffusivity sums its couplings to the others by the heat flux, and we gave that sum's delta function a Gaussian's standard deviation of 1.5 meV, which is four spacings of the lower half of the modes. The modes have Bose–Einstein statistics, and the structure is frozen at every temperature. Anharmonicity, the long free paths of sound waves, any electrons' heat and a film's interfaces are left out.", "known_error": "It usually reads low, and it failed its check on films. For about 55 bulk oxide glasses at room temperature, it gave a median 0.8 of the measured value, and 0.65 to 1.1 for eight in ten. About a quarter of those were measured as diffusivities, which we multiplied by our own heat capacities. For 19 oxide and nitride films the median was 0.8 too, but that range was 0.5 to 1.6, and it predicted the changes between one laboratory's films no better than assuming none. In–Zn and In–Ga–Zn oxides read 0.45 to 0.75, and no oxide of Hf or Zr could be checked. Other temperatures are nearly unchecked, and the cold values can be much lower still, as Si₃N₄'s was at 100 K.", "at_300_k_w_per_m_k": 0.724, "along_x_y_and_z_at_300_k_w_per_m_k": [0.648, 0.705, 0.818], "by_temperature_w_per_m_k": {"100 K": 0.406, "150 K": 0.536, "200 K": 0.621, "250 K": 0.68, "300 K": 0.724, "400 K": 0.784, "500 K": 0.823, "600 K": 0.849}}, "dielectric_response": {"method": "Perturbation theory in r²SCAN+rVV10 by our DFT code, on a shifted 2×2×2 mesh, with the ions' part from the harmonic modes at Γ. One soft mode can dominate that part in a cell.", "known_error": "These weren't themselves checked against measurements. In 356 oxide cells both constants were a median 2% above those of a method in VASP, whose static constant erred by about 25% against measured oxides. That one was 1.6 to 1.8 times too high for five of nine films with much La or Zr, and only 0.4 to 0.6 of the four highest measured constants, those of Nb₂O₅, SrTa₂O₆, LaLuO₃ and a bismuth borate.", "electronic_dielectric_constant": 2.64, "static_dielectric_constant": 7.92, "mean_born_charges_e": {"B": 2.26, "Ca": 2.41, "O": -1.76, "Si": 3.21, "Y": 3.62}}, "run_times": ["r²SCAN+rVV10 relaxation, perturbation theory with a field and Allen–Feldman sums in our DFT code (97 atoms): 415 s on 16 vCPUs (AMD EPYC)."]}